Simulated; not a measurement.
{"formula": "Zr6P5", "space_group": "C2/m", "property": "electric field gradients and quadrupole couplings", "method": {"name": "r²SCAN", "program": "dft", "known_error": "In our tests on 74 crystals, 83 quadrupole couplings of various elements lay typically 10% from the measured ones, and within 25% four times in five, though small ones can be far off."}, "notes": ["The gradients are for atoms at rest. Vzz is the tensor's principal value of largest size. A coupling is the size of eQVzz/h, for the isotope's tabulated quadrupole moment Q (Stone, IAEA, INDC(NDS)-0833, 2021). A site's number counts its element's sites in the structure's order."], "caution": "Some of these results are doubtful; see the notes after them.", "values": {"sites": {"Zr1": {"Vzz_1e21_V_per_m2": 3.71, "asymmetry": 0.39, "Vzz_axis": "towards a neighbouring P", "isotope": "91Zr", "quadrupole_coupling_size_MHz": 15.8, "highest_NQR_line_MHz": 4.61}, "Zr2": {"Vzz_1e21_V_per_m2": 4.71, "asymmetry": 0.13, "Vzz_axis": "towards a neighbouring P", "isotope": "91Zr", "quadrupole_coupling_size_MHz": 20.0, "highest_NQR_line_MHz": 5.99}, "P1": {"Vzz_1e21_V_per_m2": -2.36, "asymmetry": 0.16}, "P2": {"Vzz_1e21_V_per_m2": 0.99, "asymmetry": 0.16}, "P3": {"Vzz_1e21_V_per_m2": 0.44, "asymmetry": 0.89}}}, "structure": {"cell": {"a": 6.43, "b": 11.106, "c": 6.436, "beta": 109.34}, "sites": [["Zr", "4i", 0.2372, 0, 0.7615], ["Zr", "8j", 0.2405, 0.1756, 0.2458], ["P", "2a", 0, 0, 0], ["P", "4g", 0, 0.3357, 0], ["P", "4h", 0, 0.1659, 0.5]], "relaxed_in": "r²SCAN", "starting_structure": "a calculated one from the Alexandria database"}, "ground_state": {"method": "r²SCAN", "program": "dft", "energy_above_hull_meV_per_atom": 63, "magnetic_order": "none"}, "notes_on_the_results": {"notes": ["At P1, P2 and P3, a coarser mesh of k-points may change the gradient by up to a quarter, or by 0.04 × 10²¹ V/m² where it is small.", "Where the asymmetry is near 1, Vzz's sign and axis say little."]}, "run_times": {"this_property": ["r²SCAN single point with electric field gradients, 2 runs (11 atoms): 10 s (8×8×8 k-mesh) and 17 s (864 k-points) on 16 vCPUs (AMD EPYC)."]}}